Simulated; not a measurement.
{"formula": "K3In3SnBr8", "space_group": "R-3m", "property": "refractive index and optical absorption", "method": {"name": "r²SCAN+rVV10 by independent particles, moved to HSE06's gap, without excitons, local fields, phonons or spin–orbit coupling", "program": "dft", "known_error": "In our tests on 54 crystals with direct gaps over 1.2 eV, it missed the refractive index measured below the gap by 3% on average, while Abbe numbers were about a quarter too high, and absorption near the edge was often only half the measured."}, "notes": ["The onsets share the error of HSE06's gap. In our tests on 31 oxides and halides of Zn, Cd, Ga, In, Ge, Sn or Sb, HSE06's gap was nearly always narrower than the measured one, by 0.55 eV on average.", "Coordinates of k are in the reciprocal axes of the conventional cell.", "The remaining notes are on the crystal's structure and ground state.", "The gap of a halide in r²SCAN+rVV10 is typically 25 to 35% too narrow, by our tests."], "caution": "Some of these results are doubtful; see the notes after them.", "values": {"refractive_index_at_long_wavelengths": 1.96, "electronic_permittivity": 3.84, "refractive_index_at_589_nm": 2.05, "refractive_index_at_589_nm_by_polarisation": {"across c": 2.05, "along c": 2.04}, "birefringence_at_long_wavelengths": 0.011, "birefringence_at_589_nm": 0.012, "abbe_number": 14, "onset_of_direct_absorption_at_1_per_μm_eV": 3.57, "onset_above_band_gap_eV": 0.3, "onset_of_direct_absorption_at_10_per_μm_eV": 4.03, "direct_absorption_at_589_nm_per_μm": 0, "efficiency_of_an_ideal_solar_cell_0.5_μm_thick_by_direct_absorption_percent": 0.9}, "structure": {"cell": {"a": 9.2, "c": 22.898}, "sites": [["K", "9d", 0.5, 0, 0.5], ["In", "9e", 0.5, 0, 0], ["Sn", "3a", 0, 0, 0], ["Br", "6c", 0, 0, 0.2479], ["Br", "18h", 0.1519, 0.8481, 0.0777]], "relaxed_in": "r²SCAN+rVV10", "starting_structure": "a calculated one from the Alexandria database"}, "ground_state": {"method": "r²SCAN+rVV10", "program": "dft", "energy_above_hull_meV_per_atom": 80, "magnetic_order": "none"}, "notes_on_the_results": {"notes": ["Every transition is moved up by 0.51 eV, which makes the least direct gap 3.37 eV, as in HSE06. The band gap in HSE06 is 3.27 eV, and without phonons nothing is absorbed between the two.", "The transition across r²SCAN+rVV10's least direct gap, at the zone-boundary point k = (0, 0, 1.5), is weak: its Kane energy 2|p|²/m is 0.07 eV, as a mean over polarisations (0.00 across c and 0.20 along c). The first transition at that point whose mean Kane energy is 1 eV or more lies 0.15 eV higher.", "Some polarisation reaches 1 per μm at 3.52 eV, and at 3.86 eV all of them do, a spread of 0.34 eV. By axis, it is first reached at 3.86 eV across c and 3.52 eV along c.", "Up to 10 eV, the mean ε₂, smoothed by 0.1 eV, has peaks of 3.4 at 4.4 eV, 8.9 at 5.7 eV and 5.1 at 7.3 eV.", "Spin–orbit coupling, which is left out, narrows the least direct gap by 0.05 eV, and may move the onsets by as much."]}, "run_times": {"this_property": ["HSE06 single point with band energies (15 atoms, 16 k-points, bands at 2 k-points): 44 s on 16 vCPUs (Intel Xeon).", "r²SCAN+rVV10 single point with independent-particle optics (15 atoms, 3×3×3 k-mesh, 163 bands, k·p interpolation between the k-points): 83 s on 4 vCPUs (Intel Xeon).", "r²SCAN+rVV10 single point with independent-particle optics (15 atoms, 3×3×3 k-mesh, 1 k-point for the optics, 38 empty bands): 50 s on 4 vCPUs (Intel Xeon).", "Together these used 21 vCPU-minutes."]}}